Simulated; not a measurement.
{"formula": "La6BiAs5", "space_group": "C2/m", "property": "Bader charges", "method": {"name": "r²SCAN+rVV10, with Bader's analysis of the density", "program": "our DFT code", "known_error": "In our tests on over 100 crystals, our DFT code's and VASP's mean charges of an element differed by 0.01 e in the median, and by about 0.3 e at most, in perchlorates, where our DFT code's match a calculation with all the electrons."}, "notes": ["A Bader charge is not an oxidation state: in a salt it's usually smaller, and in an alloy it also counts how the atoms share the space.", "Our own script averages the atoms' charges, and gives any maximum of the density on a bond between two like atoms of a non-metal or metalloid to those atoms.", "Electrons between the atoms, as in an electride, count as an atom's unless the density has a maximum there.", "The values leave out spin–orbit coupling."], "caution": "The crystal's structure or ground state is in some doubt; see the notes after the results.", "structure": {"cell": {"a": 7.661, "b": 13.265, "c": 7.652, "beta": 109.53}, "sites": [["La", "4i", 0.2593, 0, 0.7435], ["La", "8j", 0.2421, 0.3274, 0.7446], ["Bi", "2a", 0, 0, 0], ["As", "2d", 0, 0.5, 0.5], ["As", "4g", 0, 0.3332, 0], ["As", "4h", 0, 0.1644, 0.5]], "relaxed_in": "r²SCAN+rVV10", "starting_structure": "a calculated one from the Alexandria database"}, "values": {"mean_charges_e": {"La": 1.66, "Bi": -1.48, "As": -1.69}, "mean_basin_volumes_Å3": {"La": 23.4, "Bi": 43.2, "As": 36.6}}, "ground_state": {"method": "r²SCAN+rVV10", "program": "our DFT code", "energy_above_hull_meV_per_atom": 22, "magnetic_order": "none"}, "notes_on_the_results": {"notes": ["The remaining notes are on the crystal's structure and ground state.", "The ground state's bands, in r²SCAN+rVV10, touch or overlap only slightly, and that functional can close a real gap.", "Spin–orbit coupling takes the ground state's density of states at the Fermi level from 0.04 to 0.07 per eV per atom."]}, "run_times": {"this_property": ["Our DFT code, r²SCAN+rVV10 single point with Bader charges (12 atoms, 294 k-points): 27 s on 16 vCPUs (AMD EPYC)."]}}